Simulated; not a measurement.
{"material": "amorphous SiO₂/largely crystalline HfO₂ with an oxide layer of 50% Ga and 50% Nb", "family": "dipole layers between amorphous silica and largely crystalline hafnia", "design": {"dopant": "Ga", "codopant": "Nb", "share": 50}, "added_cations_1e14_per_cm2": {"Ga": 3.63, "Nb": 3.63}, "method": "Learned potentials made this structure. NEP89 quenched the two films, and PET-MAD relaxed them, and then, with every mass set to 25 u, melted the middle of the stack at 5000 K, held it at 3200 K for 4.5 ps, cooled it to 1400 K in 9 ps and then to 100 K, and relaxed it. r²SCAN at 500 eV (PAW, Γ point, dipole correction) then relaxed it for up to 12 steps, towards 0.12 eV/Å. Atoms tagged 0 stayed where the potentials put them, and those tagged 2 moved as one body. The undoped stacks' and crystalline oxides' values were calculated beforehand in the DFT code, with the same PAW files. A threshold shift is the vacuum step of a blank, which is the same stack with a layer of HfO₂, less this stack's.", "check_against_measurements": "This method missed its check: for six elements, differences between mean shifts were 0.32 V off, where 0.25 was allowed and predicting no change gives 0.44. That supports a large change's direction, and not its size. The other quantities are unchecked. No measured shift was compared for Ga. No measured shift was compared for Nb.", "limits": "There is no silicon channel, gate metal or fixed charge, and the layer was put at the interface by hand. The potentials have no explicit long-range electrostatics. PET-MAD's energies favour large dipoles more than r²SCAN's do, so it probably exaggerates differences between layers. The slab's free faces can set its gap. The melt's height is fixed by an assumed volume for each oxide, which the added thickness mostly repeats.", "note": "This is one small glass. Its step scatters from glass to glass by 0.6 to 1.2 V, depending on the layer, so only the mean of many is a prediction. A state's shares are as the DFT code divides it among the atoms, and another division would give other shares.", "zero_of_the_shifts": "The blank only adds HfO₂ to HfO₂, which should shift nothing, yet its vacuum step lies 0.26 ± 0.05 V from that of the stack with no layer, for an unknown cause. So the zero of these shifts is unsure by about that much, and those from the blank were mostly more negative than the measured ones. This layer's mean shift is negative from the blank and positive from the stack with no layer, so the calculation doesn't show which way it moves a threshold.", "threshold_shift_of_all_cells_V": {"mean": -0.053, "standard_error": 0.07, "cells": 127, "mean_from_the_stack_with_no_layer": 0.209}, "r2SCAN": {"vacuum_step_hafnia_less_silica_eV": -0.835, "slab_gap_eV": 3.416, "highest_filled_state_shares": {"O": 0.95, "Si": 0.0, "Hf": 0.04, "Ga": 0.0, "Nb": 0.0}, "lowest_empty_state_shares": {"O": 0.31, "Si": 0.01, "Hf": 0.03, "Ga": 0.01, "Nb": 0.64}, "threshold_shift_V": -0.792, "largest_force_left_eV_per_angstrom": 0.29, "dopants": {"Ga": {"effective_coordination_number": 4.22, "oxygen_bond_angstrom": 1.878, "share_of_its_oxygens_on_Si": 0.47, "share_of_its_oxygens_on_Hf": 0.53}, "Nb": {"effective_coordination_number": 4.26, "oxygen_bond_angstrom": 1.903, "share_of_its_oxygens_on_Si": 0.24, "share_of_its_oxygens_on_Hf": 0.53}}, "Si_O_Si_bridges": 43, "oxygens_on_one_Si": 10, "O_O_bonds": 0}, "structure_from_the_learned_potentials": {"cell_angstrom": [10.5, 10.5, 29.0], "elements": "O O O Si O Si Si Si O O O O O O Si O Si Si O O O O O O Si O Si O O Si Si Si O Si O O O Si Si O O O O O O O O Si O O O Si O Si O O O O O O Si O Si O Si O Si O Si O Si O O O O O O O Hf O O O O O O Hf Hf Hf O Hf O Hf O O Hf O O O O O O O O O O Hf O O Hf O O O O Hf O Hf Hf O O O O Hf O Hf O O Hf O O O Hf Hf O O Hf Hf Hf Hf O Hf Hf O O Hf O O O Ga Ga O O O O O Nb O Ga Nb O O O Nb O Nb Ga O O O", "tags": "101000111111111001111000110001010101111100111011101011100000001001110000112112112122122211111222121211211222112211112222212112211111212222212221111111111111111111111111", "positions_angstrom": [[6.164, 9.136, 12.784], [4.009, 0.845, 5.715], [9.728, 2.082, 13.472], [4.506, 9.771, 5.83], [3.148, 3.468, 6.182], [2.521, 4.906, 6.778], [2.699, 4.593, 9.551], [8.843, 3.004, 9.197], [4.649, 0.405, 12.172], [9.697, 5.913, 11.091], [7.455, 3.034, 9.99], [0.454, 8.589, 12.512], [1.199, 5.142, 9.75], [9.199, 8.427, 10.077], [4.551, 5.281, 12.033], [4.399, 2.02, 8.075], [7.486, 9.611, 6.021], [3.714, 1.952, 9.56], [3.825, 5.269, 13.481], [2.998, 0.685, 10.271], [7.363, 0.653, 11.664], [7.993, 0.663, 5.88], [10.472, 0.589, 6.264], [8.596, 8.468, 5.607], [6.035, 10.209, 11.533], [7.416, 6.61, 10.446], [9.773, 7.464, 6.163], [3.448, 8.718, 5.118], [9.188, 4.302, 8.292], [3.088, 0.105, 11.805], [3.411, 1.947, 6.777], [8.738, 7.212, 11.053], [0.634, 7.739, 5.273], [10.417, 3.532, 13.674], [2.069, 1.305, 7.436], [2.906, 9.004, 11.713], [1.939, 6.548, 11.996], [9.689, 8.378, 13.516], [0.104, 4.633, 10.808], [5.751, 4.891, 9.463], [2.666, 6.396, 6.07], [0.243, 10.16, 8.66], [8.744, 9.402, 17.993], [2.5, 3.005, 9.439], [0.712, 4.176, 12.295], [9.349, 5.873, 6.09], [5.864, 9.722, 9.935], [1.636, 8.025, 11.549], [1.222, 8.073, 9.964], [8.902, 1.745, 8.158], [4.979, 2.424, 10.436], [9.834, 4.478, 6.804], [3.479, 4.713, 10.948], [6.045, 3.624, 10.461], [9.938, 3.206, 10.387], [1.863, 9.152, 6.959], [10.144, 7.732, 7.74], [6.03, 9.548, 5.248], [9.42, 3.087, 5.998], [0.948, 4.583, 6.952], [9.185, 1.55, 6.558], [3.348, 5.159, 8.136], [5.917, 6.428, 9.986], [7.209, 9.273, 7.584], [2.166, 7.961, 5.844], [5.859, 4.276, 11.961], [10.468, 8.601, 9.089], [8.536, 7.783, 12.546], [1.078, 0.036, 7.32], [4.611, 9.432, 7.427], [5.838, 8.989, 8.382], [5.655, 7.423, 8.77], [8.952, 2.578, 18.425], [0.161, 4.139, 16.525], [1.778, 4.304, 23.829], [4.365, 7.95, 14.644], [0.738, 9.466, 18.305], [4.217, 0.795, 23.879], [9.948, 0.76, 18.492], [8.346, 7.63, 19.668], [1.813, 2.557, 21.872], [1.384, 3.45, 14.44], [1.777, 0.804, 23.826], [7.03, 7.798, 23.83], [0.954, 2.489, 18.177], [5.655, 4.298, 22.356], [0.406, 4.301, 22.354], [8.323, 6.047, 23.454], [0.714, 4.268, 20.194], [7.265, 2.526, 19.658], [8.393, 4.673, 19.558], [2.087, 6.0, 19.85], [3.28, 0.552, 19.374], [4.22, 4.297, 23.88], [5.654, 0.796, 22.357], [9.467, 0.8, 23.882], [2.01, 0.643, 12.919], [1.815, 9.549, 21.872], [3.497, 7.341, 17.173], [9.47, 4.299, 23.879], [9.767, 7.578, 14.885], [0.623, 7.789, 20.268], [9.786, 2.552, 22.064], [3.159, 7.791, 19.752], [2.9, 4.574, 16.632], [8.321, 9.547, 23.455], [9.791, 9.552, 22.066], [4.538, 2.547, 22.066], [7.17, 9.6, 19.575], [3.463, 2.435, 17.748], [7.065, 6.049, 21.87], [9.789, 6.049, 22.06], [5.915, 7.868, 20.288], [4.629, 4.308, 17.846], [7.033, 0.641, 17.59], [10.023, 4.372, 18.465], [8.32, 2.549, 23.456], [4.539, 9.546, 22.064], [7.066, 9.543, 21.873], [7.029, 4.301, 23.826], [1.779, 7.798, 23.823], [8.105, 10.325, 16.155], [1.816, 6.046, 21.867], [9.956, 7.74, 18.487], [5.933, 2.811, 18.073], [4.54, 6.047, 22.063], [0.404, 0.802, 22.356], [5.965, 0.88, 20.075], [0.802, 0.854, 20.171], [5.996, 4.203, 20.287], [2.01, 9.509, 19.807], [2.317, 2.393, 19.648], [9.471, 7.797, 23.876], [8.514, 0.638, 19.94], [0.406, 7.798, 22.351], [5.658, 7.796, 22.356], [3.07, 6.046, 23.452], [3.069, 2.548, 23.455], [4.219, 7.796, 23.88], [6.992, 6.042, 19.849], [3.071, 9.545, 23.454], [7.063, 2.547, 21.873], [7.026, 0.798, 23.826], [4.981, 0.841, 17.834], [1.51, 9.282, 15.052], [5.01, 6.678, 11.324], [9.272, 6.195, 17.26], [1.95, 5.344, 13.333], [10.151, 5.902, 15.57], [0.883, 6.116, 18.36], [9.55, 4.746, 14.227], [1.694, 6.174, 14.971], [4.768, 0.116, 15.93], [5.069, 5.363, 16.073], [5.566, 9.428, 14.624], [9.436, 9.985, 13.952], [8.276, 0.903, 13.204], [0.94, 0.299, 14.567], [3.246, 4.369, 19.457], [5.488, 6.079, 18.506], [9.927, 0.672, 16.326], [3.638, 6.438, 15.606], [6.911, 8.719, 15.612], [1.774, 3.11, 16.406], [4.672, 7.759, 18.663], [5.447, 9.372, 18.345], [1.995, 1.343, 15.742], [7.102, 0.67, 14.602]]}, "structure_after_r2SCAN": {"cell_angstrom": [10.5, 10.5, 29.0], "elements": "O O O Si O Si Si Si O O O O O O Si O Si Si O O O O O O Si O Si O O Si Si Si O Si O O O Si Si O O O O O O O O Si O O O Si O Si O O O O O O Si O Si O Si O Si O Si O Si O O O O O O O Hf O O O O O O Hf Hf Hf O Hf O Hf O O Hf O O O O O O O O O O Hf O O Hf O O O O Hf O Hf Hf O O O O Hf O Hf O O Hf O O O Hf Hf O O Hf Hf Hf Hf O Hf Hf O O Hf O O O Ga Ga O O O O O Nb O Ga Nb O O O Nb O Nb Ga O O O", "tags": "101000111111111001111000110001010101111100111011101011100000001001110000112112112122122211111222121211211222112211112222212112211111212222212221111111111111111111111111", "positions_angstrom": [[6.352, 9.05, 12.67], [4.009, 0.845, 5.715], [9.807, 2.062, 13.153], [4.506, 9.771, 5.83], [3.148, 3.468, 6.182], [2.521, 4.906, 6.778], [2.772, 4.577, 9.554], [8.935, 2.987, 9.203], [4.855, 0.388, 12.083], [9.745, 5.785, 11.088], [7.597, 3.013, 10.069], [0.672, 8.532, 12.356], [1.283, 5.149, 9.727], [9.384, 8.379, 10.148], [4.717, 5.256, 11.972], [4.399, 2.02, 8.075], [7.486, 9.611, 6.021], [3.796, 1.96, 9.565], [3.985, 5.255, 13.408], [3.16, 0.621, 10.173], [7.566, 0.54, 11.522], [7.993, 0.663, 5.88], [10.472, 0.589, 6.264], [8.596, 8.468, 5.607], [6.205, 10.156, 11.458], [7.529, 6.694, 10.4], [9.773, 7.464, 6.163], [3.448, 8.718, 5.118], [9.188, 4.302, 8.292], [3.322, 0.038, 11.686], [3.411, 1.947, 6.777], [8.876, 7.148, 11.071], [0.634, 7.739, 5.273], [10.651, 3.358, 13.55], [2.069, 1.305, 7.436], [3.155, 8.941, 11.561], [2.144, 6.544, 11.815], [9.998, 8.282, 13.45], [0.229, 4.573, 10.783], [5.921, 4.889, 9.435], [2.666, 6.396, 6.07], [0.243, 10.16, 8.66], [9.446, 9.215, 17.637], [2.555, 2.987, 9.496], [0.951, 4.152, 12.235], [9.349, 5.873, 6.09], [5.923, 9.714, 9.886], [1.849, 8.023, 11.375], [1.404, 8.082, 9.807], [8.902, 1.745, 8.158], [5.087, 2.438, 10.395], [9.834, 4.478, 6.804], [3.633, 4.697, 10.901], [6.173, 3.616, 10.438], [10.108, 3.146, 10.322], [1.863, 9.152, 6.959], [10.144, 7.732, 7.74], [6.03, 9.548, 5.248], [9.42, 3.087, 5.998], [0.948, 4.583, 6.952], [9.185, 1.55, 6.558], [3.348, 5.159, 8.136], [6.041, 6.435, 9.951], [7.209, 9.273, 7.584], [2.166, 7.961, 5.844], [6.009, 4.253, 11.938], [10.554, 8.588, 9.065], [8.765, 7.667, 12.591], [1.078, 0.036, 7.32], [4.611, 9.432, 7.427], [5.838, 8.989, 8.382], [5.655, 7.423, 8.77], [9.678, 2.426, 18.062], [0.826, 4.035, 16.319], [2.646, 4.163, 23.443], [4.752, 7.824, 14.783], [1.473, 9.355, 17.948], [5.085, 0.654, 23.492], [10.697, 0.625, 18.198], [9.219, 7.535, 19.467], [2.681, 2.416, 21.486], [1.574, 2.896, 14.243], [2.645, 0.662, 23.439], [7.898, 7.657, 23.443], [1.674, 2.318, 17.869], [6.522, 4.157, 21.969], [1.274, 4.159, 21.967], [9.191, 5.906, 23.067], [1.62, 4.067, 19.823], [8.042, 2.418, 19.301], [9.251, 4.37, 19.509], [2.946, 5.984, 19.363], [4.071, 0.439, 19.123], [5.088, 4.156, 23.493], [6.522, 0.655, 21.97], [10.335, 0.658, 23.495], [2.244, 0.59, 12.756], [2.683, 9.407, 21.485], [4.049, 6.474, 17.336], [10.338, 4.158, 23.493], [10.199, 7.478, 14.814], [1.483, 7.673, 19.877], [10.654, 2.41, 21.677], [4.014, 7.764, 19.475], [3.67, 4.158, 16.069], [9.189, 9.405, 23.068], [10.659, 9.411, 21.679], [5.406, 2.405, 21.68], [7.928, 9.457, 19.22], [4.232, 2.31, 17.552], [7.932, 5.908, 21.484], [10.657, 5.908, 21.674], [6.768, 7.655, 19.9], [5.371, 4.194, 17.491], [7.735, 0.475, 17.363], [10.78, 4.183, 18.262], [9.188, 2.407, 23.07], [5.407, 9.404, 21.677], [7.934, 9.402, 21.486], [7.897, 4.16, 23.44], [2.647, 7.656, 23.437], [8.709, 10.12, 15.896], [2.683, 5.904, 21.481], [10.712, 7.62, 18.202], [6.691, 2.713, 17.721], [5.408, 5.905, 21.677], [1.271, 0.661, 21.97], [6.736, 0.74, 19.737], [1.584, 0.714, 19.819], [6.796, 4.101, 19.891], [2.805, 9.417, 19.442], [3.087, 2.346, 19.324], [10.339, 7.656, 23.49], [9.292, 0.474, 19.604], [1.274, 7.657, 21.965], [6.526, 7.655, 21.97], [3.938, 5.905, 23.065], [3.937, 2.407, 23.068], [5.087, 7.655, 23.494], [7.936, 5.871, 19.435], [3.939, 9.404, 23.067], [7.931, 2.406, 21.487], [7.894, 0.656, 23.44], [5.675, 0.745, 17.68], [1.945, 9.102, 14.817], [5.158, 6.661, 11.306], [9.767, 5.976, 17.21], [2.107, 5.437, 13.186], [10.588, 5.747, 15.488], [1.52, 5.967, 18.05], [9.901, 4.605, 14.2], [2.009, 5.973, 14.913], [5.268, -0.01, 15.811], [5.717, 5.288, 15.64], [6.028, 9.299, 14.58], [9.763, 9.888, 13.85], [8.535, 0.771, 13.019], [1.417, 0.183, 14.497], [4.062, 4.291, 19.099], [6.479, 5.915, 18.035], [10.535, 0.597, 16.029], [4.152, 6.163, 15.438], [7.439, 8.55, 15.445], [2.344, 2.875, 16.06], [5.522, 7.508, 18.391], [6.143, 9.189, 18.04], [2.687, 1.049, 15.624], [7.461, 0.475, 14.471]]}, "run_times": ["melt and quench of 2 cells with the learned potential PET-MAD, 64 runs (168 atoms): 3,096 to 5,842 s each on 4 vCPUs (AMD EPYC, Intel Xeon).", "r²SCAN relaxation, 127 runs (168 atoms): 116 to 860 s each on 16 vCPUs (AMD EPYC, Intel Xeon).", "HSE06 single point, 4 runs (168 atoms): 423 to 811 s each on 16 vCPUs (AMD EPYC, Intel Xeon)."]}